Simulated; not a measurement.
{"reaction": "[Ru(OH)₄(H₂O)₂] + HSO₄⁻ + H⁺ ⇌ [RuO(SO₄)(H₂O)₄] + H₂O", "what": "Exchange of hydroxide, oxide or water for HSO₄⁻, and a proton, to give Ru(IV) with 1 × sulfate, at a net charge of 0", "ligand": {"name": "sulfate", "as_a_neutral_molecule": "H₂SO₄", "SMILES_without_its_movable_protons,_and_with_its_donors_numbered": "[O-:1]S([O-:2])(=[O:3])=[O:4]"}, "about": "An equilibrium in water at 25 °C and infinite dilution, of the sort that decides what wet etches, cleans and polishes dissolve and keep in solution. A complex here has one central atom, and is given in its lowest form found, with whatever number of bound waters that has. Ions and ligands are crossed to fill series, so many of these species would really precipitate, polymerise or react further, or form too slowly to be seen, and none of that is considered.", "series": ["Exchange of hydroxide, oxide or water for HSO₄⁻, and a proton, to give M(IV) with 1 × sulfate, at a net charge of 0", "Exchange of hydroxide, oxide or water for L, with a charge of −1, and a proton, to give Ru(IV) with 1 × L, at a net charge of 0", "Exchange of hydroxide, oxide or water for HSO₄⁻, and a proton, to give Ru(IV) with n × sulfate, at a net charge of 0", "Exchange of hydroxide, oxide or water for HSO₄⁻, and a proton, to give Ru(IV) with 1 × sulfate, at a net charge of q"], "method": {"solvent": "There are two models of the water, both inside a continuum. The fuller one gives each solute 12 explicit outer waters, beyond any that are bound to its centre. The other has no outer waters. The continuum has no hydrogen bonds, and hydrates small or highly charged ions too weakly, so without outer waters a reaction that neutralises charge is often too favourable by many powers of ten.", "structures": "The learned potential OrbMol-v2, with a cheap continuum and corrections from DFT, searched the number of bound waters, the donors, the protons' places, the shape and the conformation. The lowest forms were then relaxed in B3LYP-D4 by PySCF, in C-PCM water with SMD's radii, with def2-SVP on H to F, def2-TZVP on heavier atoms (less the main groups' f functions), and diffuse functions on N, chalcogens and halogens. They were ranked by their free energy in ωB97M-V, the main method, less 8 kJ/mol for each bound water, which is our estimate of its gain from outer waters. The lowest was given outer waters, as were any close second and any likely form with one or two more bound waters, which may last only among outer ones. The lowest of those was then taken, by that method and the potential's vibrations, or by DFT's own where those were in doubt. It's used in every method. The model with no outer waters uses the form from which that cluster was begun, which needn't be its own lowest. Except under its clusters, a species is described below as it is with no outer waters.", "outer_waters": "The learned potential searched about 250 arrangements of the outer waters on that form, and B3LYP-D4 relaxed the whole of the likeliest cluster in which the solute keeps its protons and ligands. Its vibrations are from one-sided differences of DFT's forces, less the potential's estimate of their anharmonic error. A solute X has the chemical potential of X(H₂O)₁₂, less that of (H₂O)₁₂ at a twelfth of the liquid's concentration. One minimum so stands for the liquid's many arrangements. Bound waters may come off as it relaxes, which leaves more than 12 outer ones, and those further ones are subtracted at water's own chemical potential. The solute's conformation isn't searched again among the waters, so it may keep an inner hydrogen bond that they would really open. A free ligand, or an ion with only water's ligands, usually has the mean of two or three independent searches. Any CCSD(T) value with outer waters is ωB97M-V's, plus what CCSD(T) changes in the reaction without them, in which each proton is for this counted as H₃O⁺ less H₂O. There is none if a species has another form among the waters.", "free_energies": "All methods share the terms for nuclear motion: a rigid rotor with B3LYP-D4's unscaled harmonic vibrations, from differences of its forces, with Grimme's free-rotor entropy for modes under about 100 cm⁻¹. Small imaginary wavenumbers, which waters' nearly free turns often give, count as real. The terms include the spin's multiplicity and the symmetry number, which for a complex and its clusters is that of its donors on the nearest ideal polyhedron, halved if it's chiral and its ligand isn't. A linear complex has the whole molecule's, if that is larger. Other forms, conformers and orbital degeneracy aren't counted. Solutes are at 1 mol/L, and water is the pure liquid.", "energies": "Final energies are single points by PySCF, in the def2-TZVPD basis with density fitting, in SMD's continuum of water at 25 °C, with SMD18's radii for Br and I and at least 2 Å for each metal. Elements past Kr have def2's scalar-relativistic core potentials, and there is no other relativity, no spin–orbit coupling and no counterpoise correction. The second continuum is C-PCM, with 1.2 times the van der Waals radii (1.32 Å for H, and at least 2.4 Å for metals) and no surface tensions. The values in a vacuum are on the same structures. There most ions with two or more negative charges don't bind their last electrons, which only the basis holds in. Open shells are unrestricted. Several fillings of the centre's open shell were tried where its levels lie close.", "water": "With outer waters, a water molecule's chemical potential is the step from (H₂O)₁₂ to (H₂O)₁₃, by the means of about 16 searches of each. Without them, it's that of one molecule in the continuum, at 55.34 mol/L.", "protons": "With outer waters, the proton's chemical potential is calculated, as the step from (H₂O)₁₂ to H⁺(H₂O)₁₂. Without them it isn't calculated: its hydration free energy is −1112.5 kJ/mol, which Tissandier and colleagues derived from measurements (as given by Kelly, Cramer and Truhlar, J. Phys. Chem. B 111, 408).", "properties": "Charges, spins and Wiberg's bond orders are of ωB97M-V's orbitals in SMD, in intrinsic atomic orbitals that are built on the free atoms' Hartree–Fock orbitals. The frontier levels are that calculation's too, where the lowest empty one is often a diffuse state, and the dipole is about the centre of mass.", "tests": "Of 464 species that were searched again with twice the starts, 13 came out over 14 kJ/mol lower with outer waters, which is 2.5 powers of ten in a constant, and 13 as much higher. The largest fall was 25 kJ/mol. Of 925 searches of outer waters on ions that had several, 1 ended over 25 kJ/mol above their middle one, or the lower of two. Such a stray is left out, but wouldn't be noticed in a complex with a ligand, which nearly always has only one. In 189 reactions with no outer waters, ωB97M-V/def2-QZVPPD was 2.9 kJ/mol from the main method on average (4.2% of their free energies' mean size). In 189 reactions with no outer waters, ωB97M-V by Psi4 was 0.9 kJ/mol from the main method on average (1.3% of their free energies' mean size).", "runs": "The runs below include those on rival forms, whose warnings needn't apply to the forms that are used."}, "results": [{"model": "with 12 outer waters", "equation": "[Ru(OH)₄(H₂O)₂] + HSO₄⁻ + H⁺ ⇌ [RuO(SO₄)(H₂O)₄] + H₂O", "known_error": "We found too few measured constants of this sort to check it. As a rough guide, this is the check of our binding constants. Against 553 binding constants that were measured, or follow from measured constants, ωB97M-V's values with 12 outer waters were 2.5 powers of ten off on average (50% of their mean size), with a mean error of +1.8.", "scatter": "Independent searches of one solute's outer waters scatter by about 6 kJ/mol, which here is a standard deviation of about 1.4 in the value.", "log₁₀ K of exchange": {"ωB97M-V": 4.1, "PBE0-D3(BJ)": 2.6, "r²SCAN-D4": -0.6}, "agreement": "The 3 methods differ in sign, and span 4.7, or 115% of ωB97M-V's value. They share the structures and the model of the water, whose errors aren't in that spread."}, {"model": "with no outer waters", "equation": "[Ru(OH)₄(H₂O)₂] + HSO₄⁻ + H⁺ ⇌ [RuO(SO₄)(H₂O)₄] + H₂O", "known_error": "We found too few measured constants of this sort to check it. As a rough guide, this is the check of our binding constants. Against 553 binding constants that were measured, or follow from measured constants, ωB97M-V's values with no outer waters were 9.3 powers of ten off on average (185% of their mean size), with a mean error of +9.3.", "log₁₀ K of exchange": {"ωB97M-V": 6.9, "PBE0-D3(BJ)": 8.9, "r²SCAN-D4": 6.3, "LC-ωPBE-D3(BJ)": 9.2}, "agreement": "The 4 methods agree in sign, and span 2.9, or 42% of ωB97M-V's value. They share the structures and the model of the water, whose errors aren't in that spread.", "in_another_continuum": {"ωB97M-V in C-PCM": 6.8}}], "free_energy's_parts_kJ_per_mol": {"ωB97M-V energy in a vacuum": -1355.4, "ωB97M-V SMD solvation": 124.1, "the protons' cited hydration": 1112.5, "B3LYP-D4 nuclear motion, with spin and symmetry": 79.1, "total with no outer waters": -39.6, "ωB97M-V change to the model with outer waters": 16.2, "total with 12 outer waters": -23.4}, "species": [{"species": "[Ru(OH)₄(H₂O)₂]", "spin": "triplet", "spins_tried": ["triplet", "singlet"], "ωB97M-V_⟨S²⟩": 2.009, "coordination_number": 6, "shape": "octahedral", "opposite_each_other": ["H₂O and OH", "H₂O and OH", "OH and OH"], "bonds_to_the_centre": [{"donor": "OH", "B3LYP-D4_lengths_Å": [1.929, 1.934, 1.95, 1.952], "ωB97M-V_bond_orders": [0.72, 0.7, 0.64, 0.62]}, {"donor": "H₂O", "B3LYP-D4_lengths_Å": [2.162, 2.179], "ωB97M-V_bond_orders": [0.24, 0.23]}], "ωB97M-V_charges_e": {"Ru": 1.66, "OH, on average": -0.5, "H₂O, on average": 0.17}, "ωB97M-V_spin_on_the_centre": 1.62, "most_positive_proton": {"on": "O", "ωB97M-V_charge_e": 0.441, "B3LYP-D4_bond_length_Å": 0.972}, "ωB97M-V_levels_eV": {"highest filled": -9.593, "lowest empty": -0.676}, "ωB97M-V_dipole_D": 7.55, "ωB97M-V_SMD_solvation_energy_kJ_per_mol": -168.4, "B3LYP-D4_zero_point_energy_kJ_per_mol": 272.6, "symmetry_number": 2, "searched": {"relaxations by the learned potential": 660, "constitutions ranked by DFT": 35, "forms that DFT began to relax": 18}, "other_forms": [{"form": "[Ru(OH)₄(H₂O)]", "spin": "singlet", "shape": "trigonal bipyramidal", "donors": {"OH": 4, "H₂O": 1}, "free_energy_above_it_with_no_outer_waters_kJ_per_mol": {"ωB97M-V": -3.7, "PBE0-D3(BJ)": -0.7, "r²SCAN-D4": 13.5, "LC-ωPBE-D3(BJ)": 5.0}}, {"form": "[Ru(OH)₄(H₂O)₂]", "spin": "singlet", "shape": "octahedral", "donors": {"OH": 4, "H₂O": 2}, "free_energy_above_it_with_no_outer_waters_kJ_per_mol": {"ωB97M-V": 23.1, "PBE0-D3(BJ)": 33.4, "r²SCAN-D4": 35.5, "LC-ωPBE-D3(BJ)": 38.4}}], "forms_compared_with_outer_waters": {"about": "Each is from its own search, and as DFT left it. Their free energies are by ωB97M-V and the learned potential's vibrations, and are unsure by about 10 kJ/mol. ", "forms": [{"form": "[Ru(OH)₄(H₂O)₂]", "spin": "triplet", "shape": "octahedral", "donors": {"OH": 4, "H₂O": 2}, "free_energy_kJ_per_mol": 0}, {"form": "[Ru(OH)₄(H₂O)]", "spin": "singlet", "shape": "trigonal bipyramidal", "donors": {"OH": 4, "H₂O": 1}, "free_energy_kJ_per_mol": 35}]}, "its_clusters_with_outer_waters": [{"hydrogen_bonds_given_to_the_outer_waters": 7, "hydrogen_bonds_taken_from_them": 6, "ωB97M-V_charge_on_them_e": -0.02, "B3LYP-D4_bonds_to_the_centre_Å": {"OH": [1.943, 1.949, 1.969, 1.976], "H₂O": [2.1, 2.101]}, "ωB97M-V_chemical_potential_less_that_with_no_outer_waters_kJ_per_mol": -36.6}, {"hydrogen_bonds_given_to_the_outer_waters": 7, "hydrogen_bonds_taken_from_them": 7, "ωB97M-V_charge_on_them_e": -0.07, "B3LYP-D4_bonds_to_the_centre_Å": {"OH": [1.931, 1.963, 1.969, 1.979], "H₂O": [2.084, 2.101]}, "ωB97M-V_chemical_potential_less_that_with_no_outer_waters_kJ_per_mol": -42.4}]}, {"species": "HSO₄⁻", "spin": "singlet", "the_ligands'_movable_protons_are_on": {"sulfuryl O": 1}, "most_positive_proton": {"on": "O", "ωB97M-V_charge_e": 0.426, "B3LYP-D4_bond_length_Å": 0.975}, "ωB97M-V_most_negative_donor's_charge_e": -1.05, "ωB97M-V_levels_eV": {"highest filled": -10.128, "lowest empty": 0.955}, "ωB97M-V_dipole_D": 4.09, "ωB97M-V_SMD_solvation_energy_kJ_per_mol": -285.1, "B3LYP-D4_zero_point_energy_kJ_per_mol": 70.0, "symmetry_number": 1, "searched": {"relaxations by the learned potential": 176, "constitutions ranked by DFT": 1, "forms that DFT began to relax": 2}, "its_clusters_with_outer_waters": [{"hydrogen_bonds_given_to_the_outer_waters": 1, "hydrogen_bonds_taken_from_them": 7, "ωB97M-V_charge_on_them_e": -0.15, "ωB97M-V_chemical_potential_less_that_with_no_outer_waters_kJ_per_mol": 0.4}, {"hydrogen_bonds_given_to_the_outer_waters": 1, "hydrogen_bonds_taken_from_them": 5, "ωB97M-V_charge_on_them_e": -0.09, "ωB97M-V_chemical_potential_less_that_with_no_outer_waters_kJ_per_mol": -2.5}, {"hydrogen_bonds_given_to_the_outer_waters": 1, "hydrogen_bonds_taken_from_them": 6, "ωB97M-V_charge_on_them_e": -0.1, "ωB97M-V_chemical_potential_less_that_with_no_outer_waters_kJ_per_mol": -0.9}]}, {"species": "[RuO(SO₄)(H₂O)₄]", "spin": "triplet", "spins_tried": ["triplet", "singlet"], "ωB97M-V_⟨S²⟩": 2.011, "coordination_number": 6, "shape": "octahedral", "opposite_each_other": ["H₂O and H₂O", "H₂O and O", "H₂O and sulfuryl O of SO₄"], "bonds_to_the_centre": [{"donor": "sulfuryl O of SO₄", "B3LYP-D4_lengths_Å": [2.038], "ωB97M-V_bond_orders": [0.43]}, {"donor": "O", "B3LYP-D4_lengths_Å": [1.745], "ωB97M-V_bond_orders": [1.65]}, {"donor": "H₂O", "B3LYP-D4_lengths_Å": [2.078, 2.091, 2.103, 2.203], "ωB97M-V_bond_orders": [0.36, 0.32, 0.3, 0.21]}], "ωB97M-V_charges_e": {"Ru": 1.45, "SO₄": -1.49, "H₂O, on average": 0.16, "O": -0.61}, "ωB97M-V_spin_on_the_centre": 1.18, "most_positive_proton": {"on": "O", "ωB97M-V_charge_e": 0.449, "B3LYP-D4_bond_length_Å": 0.974}, "ωB97M-V_levels_eV": {"highest filled": -9.454, "lowest empty": -0.548}, "ωB97M-V_dipole_D": 23.64, "ωB97M-V_SMD_solvation_energy_kJ_per_mol": -298.6, "B3LYP-D4_zero_point_energy_kJ_per_mol": 323.2, "symmetry_number": 1, "searched": {"relaxations by the learned potential": 440, "constitutions ranked by DFT": 53, "forms that DFT began to relax": 18}, "other_forms": [{"form": "[RuO(SO₄)(H₂O)₃]", "spin": "triplet", "shape": "octahedral", "donors": {"sulfuryl O of SO₄": 2, "H₂O": 3, "O": 1}, "free_energy_above_it_with_no_outer_waters_kJ_per_mol": {"ωB97M-V": 9.6, "PBE0-D3(BJ)": 10.7, "r²SCAN-D4": 10.1, "LC-ωPBE-D3(BJ)": 9.6}}, {"form": "[Ru(SO₄)(OH)₂(H₂O)₃]", "spin": "singlet", "shape": "octahedral", "donors": {"sulfuryl O of SO₄": 1, "OH": 2, "H₂O": 3}, "free_energy_above_it_with_no_outer_waters_kJ_per_mol": {"ωB97M-V": 22.1, "PBE0-D3(BJ)": 25.5, "r²SCAN-D4": 17.7, "LC-ωPBE-D3(BJ)": 33.4}}], "B3LYP-D4_harmonic_wavenumbers_cm⁻¹": "54 70 117 127 143 150 156 169 189 206 220 240 259 279 282 333 384 396 401 412 439 465 485 569 578 582 608 632 645 760 776 780 860 878 899 988 999 1084 1181 1590 1592 1594 1599 3078 3273 3701 3713 3758 3774 3783 3785", "B3LYP-D4_atoms_Å": "Ru 0.000 0.000 0.000; O 1.644 -0.269 -1.174; S 2.715 -1.360 -0.918; O 3.168 -1.210 0.486; O 2.050 -2.667 -1.111; O 3.784 -1.127 -1.876; O -0.972 0.584 -1.757; O -1.831 0.030 1.033; O 0.911 -0.776 1.699; O -0.490 -2.081 -0.530; O 0.400 1.644 0.427; H -1.751 0.087 2.001; H -0.471 0.347 -2.559; H -0.870 -2.598 0.199; H 0.894 -0.173 2.462; H -2.440 0.744 0.772; H -1.861 0.204 -1.872; H 0.366 -2.526 -0.773; H 1.873 -0.950 1.467", "its_clusters_with_outer_waters": [{"hydrogen_bonds_given_to_the_outer_waters": 6, "hydrogen_bonds_taken_from_them": 6, "ωB97M-V_charge_on_them_e": 0.24, "B3LYP-D4_bonds_to_the_centre_Å": {"sulfuryl O of SO₄": [2.075], "O": [1.747], "H₂O": [2.067, 2.08, 2.092, 2.211]}, "ωB97M-V_chemical_potential_less_that_with_no_outer_waters_kJ_per_mol": -26.2}], "the_first_cluster's_B3LYP-D4_atoms_Å": "Ru 0.000 0.000 0.000; O 1.315 -0.795 -1.393; S 1.826 -2.237 -1.393; O 2.311 -2.563 -0.031; O 0.656 -3.111 -1.715; O 2.866 -2.339 -2.401; O -1.183 0.698 -1.544; O -1.504 0.587 1.330; O 1.122 -0.786 1.565; O -1.117 -1.904 -0.119; O 0.868 1.512 0.107; H -1.453 0.049 2.165; H -1.030 0.332 -2.477; H -1.239 -2.409 0.734; H 0.557 -1.028 2.343; H -2.387 0.423 0.895; H -2.145 0.609 -1.302; H -0.608 -2.515 -0.709; H 1.617 -1.575 1.235; O -1.297 -3.411 2.080; H -2.023 -4.051 2.125; H -0.461 -3.934 1.913; O -3.540 0.414 -0.347; H -3.958 -0.383 -0.726; H -4.174 1.172 -0.358; O -1.459 -2.755 -3.551; H -2.212 -2.631 -2.934; H -0.692 -2.940 -2.968; O -0.779 -0.177 -3.954; H -1.378 0.244 -4.589; H -1.056 -1.133 -3.916; O -2.372 3.396 1.116; H -3.273 3.201 0.778; H -2.009 2.524 1.359; O -4.783 2.800 -0.256; H -4.559 3.242 -1.117; H -5.702 3.032 -0.058; O -3.468 -2.134 -1.586; H -3.968 -2.909 -1.288; H -2.698 -2.074 -0.975; O 1.003 -4.636 1.446; H 1.505 -3.907 1.024; H 0.754 -5.199 0.678; O -0.879 -1.087 3.325; H -1.145 -2.006 3.074; H -0.910 -1.026 4.291; O 0.399 -5.787 -1.019; H -0.530 -6.025 -1.161; H 0.481 -4.868 -1.361; O -3.808 3.947 -2.515; H -3.917 3.403 -3.310; H -2.865 3.814 -2.235; O -1.311 3.557 -1.469; H -1.603 3.596 -0.528; H -1.136 2.603 -1.602"}], "run_times": ["a search by a learned potential (OrbMol-v2, with a cheap continuum), with single points by B3LYP-D4 in C-PCM water in PySCF, 4 runs (3 to 18 atoms): 18 to 158 s each on 8 vCPUs (AMD EPYC).", "relaxation of the likeliest forms by B3LYP-D4 in C-PCM water, in PySCF, 5 runs (15 to 19 atoms): 127 to 1,032 s each on 8 vCPUs (AMD EPYC, Intel Xeon).", "a search by a learned potential (OrbMol-v2, with a cheap continuum), with single points and forces by B3LYP-D4 in C-PCM water in PySCF, 3 runs (15 atoms): 123 to 174 s each on 8 vCPUs (AMD EPYC, Intel Xeon).", "relaxation of the likeliest forms by B3LYP-D4 in C-PCM water, in PySCF, 3 runs (3 to 12 atoms): 17 to 244 s each on 4 vCPUs (AMD EPYC, Intel Xeon).", "vibrations by B3LYP-D4 in C-PCM water, in PySCF, 3 runs (3 to 12 atoms): 5 to 330 s each on 4 vCPUs (AMD EPYC).", "def2-TZVPD single points in PySCF, in four functionals in SMD water, and in ωB97M-V also in C-PCM and a vacuum, 19 runs (3 to 19 atoms): 11 to 1,176 s each on 4 vCPUs (AMD EPYC, Intel Xeon).", "vibrations by B3LYP-D4 in C-PCM water, in PySCF, 6 runs (15 to 19 atoms): 199 to 727 s each on 16 vCPUs (AMD EPYC, Intel Xeon).", "a search of outer waters by a learned potential (OrbMol-v2, with a cheap continuum), 8 runs (42 to 55 atoms): 419 to 1,102 s each on 32 vCPUs (AMD EPYC, Intel Xeon).", "relaxation with outer waters by B3LYP-D4 in C-PCM water, in PySCF, 7 runs (42 to 51 atoms): 547 to 1,527 s each on 16 vCPUs (AMD EPYC, Intel Xeon).", "def2-TZVPD single points in PySCF, in three functionals in SMD water, 7 runs (42 to 51 atoms): 428 to 1,469 s each on 16 vCPUs (AMD EPYC, Intel Xeon).", "vibrations with outer waters by B3LYP-D4 in C-PCM water, in PySCF, 13 runs (42 to 55 atoms): 1,261 to 2,268 s each on 32 vCPUs (AMD EPYC, Intel Xeon).", "a search by a learned potential (OrbMol-v2, with a cheap continuum), with single points and forces by B3LYP-D4 in C-PCM water in PySCF, 2 runs (19 atoms): 624 to 669 s each on 16 vCPUs (AMD EPYC).", "relaxation of the likeliest forms by B3LYP-D4 in C-PCM water, in PySCF (19 atoms): 1,194 s on 16 vCPUs (AMD EPYC).", "relaxation with outer waters by B3LYP-D4 in C-PCM water, in PySCF (55 atoms): 1,584 s on 32 vCPUs (AMD EPYC).", "def2-TZVPD single points in PySCF, in three functionals in SMD water (55 atoms): 1,500 s on 32 vCPUs (Intel Xeon)."]}